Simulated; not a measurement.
{"formula": "Rb2ZrF6", "space_group": "P-3m1", "property": "surface energy and band edges", "of": {"face": "(1 0 -1 0)", "termination": "RbF, with 2 F at 0.88 Å beneath it as cut"}, "method": {"name": "r²SCAN on a slab, with HSE06 for the band edges that are marked so", "program": "dft", "known_error": "In our tests on ten faces, ionisation energies were on average 0.4 eV off in HSE06 and 0.8 in r²SCAN, and up to 1.1 and 1.7 too low (MgO), and seven faces' affinities 0.3 and 0.4 eV off on average, and up to 0.9 and 1.2; the surface energy is untested."}, "notes": ["The cut breaks 27.4 Rb–F (2.89 to 3.14 Å) bonds per nm², for the two new faces together.", "The slab is bare and stoichiometric. A learned potential (PET-OMat) chose its cut and starting positions, from which r²SCAN relaxed it, with its middle held. A reconstruction may have been missed.", "The remaining notes are on the crystal's structure and ground state.", "The gap of a halide in r²SCAN is typically 25 to 35% too narrow, by our tests."], "caution": "Some of these results are doubtful; see the notes after them.", "structure": {"cell": {"a": 6.124, "c": 4.766}, "sites": [["Rb", "2d", "1/3", "2/3", 0.3019], ["Zr", "1a", 0, 0, 0], ["F", "6i", 0.1592, 0.8408, 0.7691]], "relaxed_in": "r²SCAN", "starting_structure": "a measured one from the Crystallography Open Database", "slab": {"atoms": 36, "thickness_A": 21.2, "surface_cell": {"a": 4.77, "b": 6.12, "gamma": 90.0}}}, "values": {"surface_energy_J_per_m2": 0.21, "ionisation_energy_eV": 7.9, "electron_affinity_eV": 0.28, "ionisation_energy_hse06_eV": 9.0, "electron_affinity_hse06_eV": -0.14, "tensile_surface_stress_averaged_over_directions_N_per_m": 0.1, "outer_atoms_move_out_from_slab_middle_A": {"F": -0.02, "Rb": -0.24}}, "ground_state": {"method": "r²SCAN", "program": "dft", "energy_above_hull_meV_per_atom": 0, "magnetic_order": "none"}, "notes_on_the_results": {"notes": ["The gap is wider than any in our tests, so the band edges may be off by more than in those."]}, "run_times": {"this_property": ["The learned potential PET-OMat, first guess at the structure, which DFT may not use (9 atoms): 8 s on 4 vCPUs (AMD EPYC).", "The learned potential PET-OMat, screening and relaxations of candidate slabs, 3 runs (at most 128 atoms): from 40 s (1 face) to 5.5 min (12 faces) on 16 vCPUs (AMD EPYC), summing to 7.2 min.", "r²SCAN relaxation in a fixed cell, 6 runs (cell with vacuum): from 9 s (27 atoms, 9 k-points, 5 steps) to 30 s (45 atoms, 9 k-points, 6 steps) on 16 vCPUs, summing to 98 s.", "r²SCAN single point, 8 runs: from 11 s (9 atoms, 112 k-points) to 42 s (27 atoms, 20 k-points, cell with vacuum) on 4 vCPUs (Intel Xeon), summing to 2.7 min.", "r²SCAN single point, 4 runs (cell with vacuum): from 8 s to 30 s (both of those: 45 atoms, 16 k-points) on 16 vCPUs, summing to 83 s.", "r²SCAN single point with band energies, 3 runs (cell with vacuum): from 24 s (45 atoms, 16 k-points, bands at 7 k-points) to 40 s (36 atoms, 20 k-points, bands at 22 k-points) on 16 vCPUs (Intel Xeon), summing to 1.7 min.", "r²SCAN single point with band energies, 2 runs (9 atoms, bands at 1 k-point): 6 s (36 k-points) and 7 s (60 k-points) on 4 vCPUs (Intel Xeon).", "HSE06 single point with band energies (9 atoms, 36 k-points, bands at 1 k-point): 7 s on 16 vCPUs (Intel Xeon).", "HSE06 single point, 3 runs (27 atoms, cell with vacuum): from 13 s to 47 s (both of those: 4 k-points) on 16 vCPUs (Intel Xeon), summing to 84 s.", "Together these used 3.8 vCPU-hours.", "These runs were for 3 cuts of its faces together."]}}